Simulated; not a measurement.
{"formula": "Ba5AgZn2", "space_group": "I4/mcm", "property": "magnetic ground state among collinear orders", "method": {"name": "r²SCAN", "program": "dft", "known_error": "On metals with no moment on V to Ni or in an f shell in our tests, it told rightly whether a magnet has a net moment or is an antiferromagnet in 4 of 7, gave moments to 7 of 18 that have no magnetic order, and made weak magnets' moments several times too large. Its competing phases and elements may have used any of our builds. Put on one zero, their energies agreed within 0.13 meV per atom in nine of ten, but about one magnetic run in fifty ended in another state."}, "notes": ["The polarisation is averaged over about 0.1 eV."], "caution": "Some of these results are doubtful; see the notes after them.", "values": {"magnetic_order": "ferromagnetic", "kind_of_order_is_decided_in_this_method": false, "net_moment_μB_per_formula_unit": 0.27, "magnetisation_T": 0.01, "spin_polarisation_at_fermi_level_percent": 11}, "structure": {"cell": {"a": 8.372, "c": 18.606}, "sites": [["Ba", "4c", 0, 0, 0], ["Ba", "16l", 0.1811, 0.6811, 0.1466], ["Ag", "4a", 0, 0, 0.25], ["Zn", "8h", 0.3962, 0.8962, 0]], "relaxed_in": "r²SCAN", "starting_structure": "a calculated one from the Alexandria database"}, "ground_state": {"method": "r²SCAN", "program": "dft", "energy_above_hull_meV_per_atom": 42}, "notes_on_the_results": {"notes": ["The magnetic order is undecided, since a rougher run with opposed spins, which are slight within the atomic spheres, ended near or below parallel spins and wasn't followed up. The values are for the lowest of the other states. The moment lies between the atoms. DFT often gives a metal weak moments that the real one lacks, so this one's may not be real.", "No state is clearly lower than this one, of those found from eight collinear starts. One rougher run, whose opposed spins are slight within the atomic spheres, ended 0.1 meV per Ba below parallel spins, and isn't counted among the other states."]}}